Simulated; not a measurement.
{"step": "Al(CH3CH(CH2)CH3)3* → Al(CH3CH(CH2)CH3)2* + CH3CH(CH2)CH3*", "covered_by": "(Cp)*, 5 in the cell, or 2.5 a nm²", "abbreviations": {"CH3CH(CH2)CH3": "isobutyl, C4H9", "Cp": "cyclopentadienyl, C5H5"}, "face": "Al₃Sc(111)", "about": "Part of a network of reactions for the thermal atomic layer deposition of Al3Sc on itself. The slab was cut from the crystal at rev-vdW-DF2's lattice (a = 4.094 Å), and is 7.3 Å thick, with its lowest 50% of atoms held and Al and Sc outermost. In rev-vdW-DF2 it had the lowest surface energy of 9 endings of 5 low-index faces that aren't polar, each in its smallest cell, at chemical potentials midway between those of the film's equilibria with its two neighbouring solids. In rev-vdW-DF2's tests of this slab with Cl, CO and an adatom, a finer k-mesh than the energies' moved an energy of adsorption by up to 0.03 eV (2.3%), a wider cell (where the site was the same) by 0.04 eV (2.8%), and more held layers by 0.11 eV (7.6%), where the percentages are of those energies' mean size.", "method": "Plane-wave PAW DFT in our DFT code. rev-vdW-DF2 made the structures and vibrations, from starts that learned potentials proposed, and r²SCAN+rVV10, optB88-vdW and RPBE are single points on those structures. optB88-vdW is close kin to rev-vdW-DF2, so their agreement shows little. RPBE has no dispersion, so it binds large fragments too weakly, to the slab and to each other. A star marks what is adsorbed. Energies are electronic, with no zero-point energy unless they say so. PET-MAD ran with D3 dispersion. The slab is Al84Sc28, with its lowest 56 atoms held, in a cell of 2.03 nm² by 30 Å, with a dipole correction. Its k-mesh is 2×2 shifted for structures and 2×2 shifted for energies, which are extrapolated from a Gaussian smearing of 0.2 eV. Each energy had a search for lower electronic states. rev-vdW-DF2's also tested for a magnet, and the other methods have spin only where it found one. In a bond or a structure the slab's atoms are marked (s) and the layer's (l), and z is from the slab's highest atom under the layer alone. Atoms count as bonded within 1.22 times the sum of their covalent radii plus 0.1 Å, and hollows of different stacking aren't told apart. Wavenumbers are with the slab held still, so by the reduced mass the stretch of a bond to one of its atoms is too low, by up to about half where that atom is much the lighter. The layer is held still too, so the stretch of a heavy atom's bond to one of its light atoms can be several times too low. The layer's copies are spectators, and whatever the equation names is added to them. Every structure has that same count, which stay whole on the slab but are arranged anew, and its energy is taken against the layer alone, as its own search arranged it, which needn't be the lowest way. What is added can squeeze the spectators into the rest of a small cell, which can cost more than on a wide face at this coverage. Only a metal atom that is added, bare or in a complex, may bond to spectators, and not if one of its ligands is their like. Any other bond to one counts as another species, and so as another step. Whether such a layer would form, or last at a process's temperature, isn't tested here. Each reactant and product is at its lowest found, in a cell of its own with the whole layer. But Al(CH3CH(CH2)CH3)3* was sought by landing the free molecule, so a lower form may lie behind a barrier. A path may pass through such a form, and the values still count from the given one.", "the_layer_alone_in_rev-vdW-DF2": {"copies_by_their_bonds": {"C to 1 Sc (×5)": 5}}, "search": "The learned potential PET-MAD began 18 scans and 40 guesses with the bonds half made, tried tops in 112 further arrangements of the spectators, and refined the lowest. DFT tried 2 of its lowest paths, and a lower one may exist. Moves between sites, of the spectators too, are taken to be faster than the step.", "known_errors": ["Against 15 barriers of small molecules on Ru, Rh, Ir and NiAl, derived from measurements (three are those of functionals that match molecular beams, one of them RPBE), the mean absolute error was 0.41 eV (46% of the mean size) in rev-vdW-DF2, 0.50 (55%) in r²SCAN+rVV10, 0.35 (39%) in optB88-vdW and 0.16 (18%) in RPBE. On average rev-vdW-DF2 put the 7 from the gas 0.56 eV (77%) too low, the 5 splittings on the surface 0.29 eV (31%) too low and the 3 recombinations 0.28 eV (22%) too high. In rev-vdW-DF2, 29 differences between them of over 0.2 eV (0.87 on average) were 58% off, and 86% had the right sign. So rev-vdW-DF2 missed our pass mark (0.2 eV and 25%, with differences under 50% off and 85% right in sign). RPBE met it. Trends between faces are barely tested. No measured case had a halogen, a precursor or a large ligand, or was on Mo or a silicide.", "In all 26 whole reactions that were checked against tabulated enthalpies (of metal halides, carbonyls and RuO₄), all four methods put the way from the gaseous precursor to the film too far uphill, by a mean 1.6 to 1.9 eV a molecule (47% to 57% of the mean size). Their spread doesn't show this error, and how it's shared among the steps is unknown.", "That check is of clean faces. Among spectators only two values were checked, water's binding among O on Ru and CO's barrier to burning among O on Rh (with 0.44 of a layer, against the measured 0.5), and the mean absolute error was 0.18 eV (20% of the mean size) in rev-vdW-DF2, 0.33 (37%) in r²SCAN+rVV10, 0.18 (21%) in optB88-vdW and 0.27 (30%) in RPBE. These are too few for a pass.", "A lower arrangement may exist. A fragment that is no step's reactant has seldom had such a start.", "Of 161 random states and tops on covered faces, a search twice as long from another seed found one lower by over 0.1 eV for 29 (18%), by 1.12 eV at most, and only a higher one for 25. It found one for 1 of the 2 that had none.", "In 14 random cases with no spin in the narrower cells, VASP's r²SCAN+rVV10 gave the saddles' heights over their two ends within 0.008 eV of this program's on average (1.0% of their mean size), and 0.04 eV at worst."], "outcome": "The top is a saddle that was converged on DFT's forces, with a negative curvature along its mode. DFT relaxations from its two sides gave the structures before and after it. Those could stop at 0.05 eV/Å, so either may be a shelf and no true minimum.", "top_above_the_reactants_eV": {"covered": {"rev-vdW-DF2": 0.92, "r²SCAN+rVV10": 0.87, "optB88-vdW": 0.98, "RPBE": 1.51, "range": "0.64 eV, 60% of their mean size (0.11 eV without RPBE)"}, "clean": {"rev-vdW-DF2": 0.26, "r²SCAN+rVV10": 0.24, "optB88-vdW": 0.3, "RPBE": 0.31}}, "top_above_the_free_molecule_eV": {"covered": {"rev-vdW-DF2": -0.21, "r²SCAN+rVV10": -0.24, "optB88-vdW": -0.5, "RPBE": 2.33, "range": "2.83 eV, 345% of their mean size (0.29 eV without RPBE)", "signs": "differ, but only by RPBE's"}, "clean": {"rev-vdW-DF2": -1.31, "r²SCAN+rVV10": -1.35, "optB88-vdW": -1.39, "RPBE": 0.68}}, "rise_of_the_top_from_the_clean_face_eV": {"rev-vdW-DF2": 1.1, "r²SCAN+rVV10": 1.11, "optB88-vdW": 0.88, "RPBE": 1.65, "range": "0.77 eV, 65% of their mean size (0.23 eV without RPBE)", "signs": "agree"}, "rates": {"about": "By transition-state theory, at kT/h over the highest in free energy of the top and the two sides, with no tunnelling, diffusion or count of equivalent paths. Where two fragments meet, a constant is per site, and is to be multiplied by both coverages. The adsorbate's atoms vibrate harmonically on a rigid slab, with imaginary modes and those under 50 cm⁻¹ raised to that, which understates the entropy of what is loosely bound. They leave out the layer's own vibrations and the entropy of its arrangements. The products apart have no energy here, so no rise to them is counted.", "°C": [200, 300, 400], "forward": {"rev-vdW-DF2_zero_point_change_to_the_top_eV": 0.02, "rev-vdW-DF2_prefactor_over_the_top_at_300_°C_per_s": "9.3e+10", "log10_rate_constant_per_s": {"rev-vdW-DF2": [1.0, 2.7, 4.0], "r²SCAN+rVV10": [1.5, 3.2, 4.3], "optB88-vdW": [0.3, 2.2, 3.5], "RPBE": [-5.3, -2.4, -0.5], "range": [6.8, 5.6, 4.8], "range_without_RPBE": [1.2, 1.0, 0.8]}}, "from_the_gas": {"about": "Of an ideal gas that is trapped at every collision, and then either leaves or takes this step, on 15 sites a nm². It assumes a free way to where the path begins, which may be a ready hole in the layer, so the real chance may be orders of magnitude lower.", "collisions_per_site_and_s_at_10_Pa": [5700.0, 5200.0, 4800.0], "log10_chance_per_collision_if_the_way_in_is_free": {"rev-vdW-DF2": [-6.2, -6.4, -6.5], "r²SCAN+rVV10": [-5.9, -6.2, -6.3], "optB88-vdW": [-3.1, -3.8, -4.3], "RPBE": [-33.2, -28.7, -25.5], "range": [30.1, 24.9, 21.2], "range_without_RPBE": [3.1, 2.6, 2.2]}}}, "in_rev-vdW-DF2": {"apart": {"Al(CH3CH(CH2)CH3)3*": "no bond to the slab"}, "along_the_path": {"before": {"eV_against_the_top_on_the_structures_mesh": -0.91, "parting_Al1–C15_Å": 1.98, "bonded": "no bond to the slab"}, "top": {"eV_against_the_top_on_the_structures_mesh": 0.0, "parting_Al1–C15_Å": 2.78, "bonded": "Al to 2 Al and 1 Sc; C to 1 Sc; C to 1 Al; H to 1 Sc"}, "after": {"eV_against_the_top_on_the_structures_mesh": -0.26, "parting_Al1–C15_Å": 3.8, "bonded": "Al to 2 Al and 1 Sc; C to 1 Sc; C to 1 Al"}}, "at_the_top": {"bonds_to_the_slab_Å": {"Al1–Al(s)": [2.83, 3.12], "Al1–Sc(s)": [3.02], "C2–Sc(s)": [2.65], "C15–Al(s)": [2.11], "H26–Sc(s)": [2.26]}, "own_bonds_Å": {"Al1–C2": 2.02, "C2–C5": 1.55, "C5–C7": 1.53, "C5–C11": 1.53, "C15–C18": 1.54, "C18–C20": 1.54, "C18–C24": 1.53, "Al1–C28": 2.03, "C28–C31": 1.54, "C31–C33": 1.53, "C31–C37": 1.53}, "bader_charge_e": -0.81, "bader_charges_e": {"Al1": 1.46, "C2": -0.75, "C5": 0.1, "C7": 0.02, "C11": 0.02, "C15": -0.65, "C18": 0.09, "C20": 0.02, "C24": -0.03, "C28": -0.66, "C31": 0.09, "C33": 0.03, "C37": 0.02}, "work_function_eV": {"the_layer_alone": 3.96, "with_it": 3.81}, "wavenumbers_cm-1": "48i 50 66 68 71 76 84 95 103 115 118 126 137 149 166 184 200 212 224 228 249 252 254 295 318 321 334 368 377 400 406 414 470 509 520 542 579 609 646 790 807 819 886 894 898 915 929 936 940 945 946 973 1008 1016 1039 1044 1060 1124 1140 1150 1153 1161 1167 1183 1202 1227 1276 1289 1303 1304 1312 1322 1328 1347 1350 1357 1366 1367 1384 1392 1406 1416 1426 1433 1438 1438 1441 1442 1449 1450 1452 1458 1481 2701 2776 2777 2838 2887 2911 2923 2924 2926 2931 2931 2933 2942 2949 2963 2971 2973 2985 2986 2995 2998 3000 3003 3004 3012 3017 3046", "to_the_nearest_spectators_Å": ["H6–H(l) 2.00", "H14–H(l) 2.11", "H3–H(l) 2.31"], "structure_Å": "Al1 0.00 0.00 2.14; C2 0.66 1.90 2.22; H3 1.59 1.95 1.60; H4 -0.07 2.56 1.69; C5 1.03 2.64 3.53; H6 1.43 3.62 3.21; C7 2.13 1.93 4.31; H8 2.99 1.68 3.67; H9 1.76 1.01 4.77; H10 2.51 2.58 5.13; C11 -0.17 2.95 4.43; H12 0.15 3.57 5.28; H13 -0.62 2.03 4.84; H14 -0.96 3.50 3.90; C15 -2.65 0.84 2.20; H16 -1.78 1.11 2.85; H17 -3.13 1.84 2.10; C18 -3.59 -0.04 3.04; H19 -3.13 -1.04 3.17; C20 -3.80 0.56 4.43; H21 -4.29 1.55 4.35; H22 -2.84 0.70 4.95; H23 -4.43 -0.09 5.06; C24 -4.94 -0.28 2.37; H25 -5.67 -0.72 3.07; H26 -4.84 -1.05 1.56; H27 -5.38 0.65 1.97; C28 -0.30 -0.83 3.96; H29 -0.26 0.08 4.58; H30 -1.38 -1.09 3.94; C31 0.41 -1.95 4.75; H32 0.35 -2.88 4.16; C33 -0.35 -2.22 6.06; H34 0.13 -3.02 6.64; H35 -1.39 -2.51 5.87; H36 -0.36 -1.31 6.69; C37 1.88 -1.66 5.04; H38 2.37 -2.54 5.47; H39 1.98 -0.84 5.77; H40 2.43 -1.38 4.14; Sc(s) 0.53 1.54 -0.41; Al(s) -0.08 -1.24 -0.40; Al(s) -2.31 0.59 0.13; Sc(s) -5.00 -0.38 -0.59; H(l) 2.68 5.17 2.98; H(l) -2.19 3.75 2.21; H(l) 3.38 3.37 1.95"}}, "notes": ["Al(CH3CH(CH2)CH3)3* is bound differently on the clean face (Al to 1 Al and 1 Sc; C to 1 Sc; H to 1 Sc), so the two faces' values are of unlike states.", "In RPBE the reactant lies above the free molecule at this structure, so barriers and rates from that state mean little there."], "doubts": ["The barrier to getting through the layer from the gas has no estimate here, and may be what limits this step."], "notes_on_the_results": {"doubts": ["The top, with the layer, moves an atom of the slab by about 1.34 Å, so it doesn't simply lie on the face as that was cut."]}, "run_times": ["a search for a fragment's layers with the learned potential PET-MAD (192 atoms): 4,096 s on 16 vCPUs (AMD EPYC).", "anneals by molecular dynamics, and relaxations with a learned potential, and not DFT (162 atoms): 142 s on one shared H100.", "relaxations with a learned potential, and not DFT (162 atoms): 2 s on one shared H100.", "rev-vdW-DF2 relaxation of a slab in our DFT code, 5 runs (162 atoms): 205 to 468 s each on 16 vCPUs (AMD EPYC).", "rev-vdW-DF2 single point on a slab in our DFT code, with a search for lower electronic states, 4 runs (162 to 202 atoms): 120 to 581 s each on 16 vCPUs (AMD EPYC, Intel Xeon).", "a search for a fragment's poses with the learned potential PET-MAD (152 atoms): 2,147 s on 16 vCPUs (Intel Xeon).", "a search for a step's saddles with the learned potential PET-MAD, 2 runs (152 to 202 atoms): 3,283 to 6,496 s each on 16 vCPUs (Intel Xeon).", "a search for a fragment's poses among spectators with the learned potential PET-MAD (202 atoms): 2,802 s on 16 vCPUs (AMD EPYC).", "rev-vdW-DF2 search for a saddle and its ends in our DFT code, with the learned potential PET-MAD choosing the steps (202 atoms): 1,830 s on 16 vCPUs (AMD EPYC).", "r²SCAN+rVV10 single point on a slab in our DFT code, with a search for lower electronic states, 2 runs (162 to 202 atoms): 180 to 269 s each on 16 vCPUs (AMD EPYC, Intel Xeon).", "optB88-vdW single point on a slab in our DFT code, with a search for lower electronic states, 2 runs (162 to 202 atoms): 55 to 147 s each on 16 vCPUs (AMD EPYC, Intel Xeon).", "RPBE single point on a slab in our DFT code, with a search for lower electronic states, 2 runs (162 to 202 atoms): 73 to 82 s each on 16 vCPUs (Intel Xeon).", "rev-vdW-DF2 force constants of an adsorbate by finite differences in our DFT code, 7 runs (202 atoms): 862 to 3,571 s each on 16 vCPUs (AMD EPYC, Intel Xeon)."]}